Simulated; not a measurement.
{"film": "amorphous InGaZnO₄ of low density (5.24 g/cm³)", "defect": "one added H", "method": "Plane-wave PAW DFT in VASP 6.6.1, with the potentials In_d, Ga_d_GW, Zn, O and H, at 450 eV, in a periodic amorphous cell of about 72 metal atoms, made self-consistent at the one k-point (¼, ¼, ¼). Each run begins with a rough one in PBEsol, which in a charged cell gives a BRMIX warning, as it starts from neutral atoms. Every run is a single point at a structure that r²SCAN relaxed in our DFT code, in a cell that a learned potential had quenched. A defect's structure is a minimum from a search about one site. It needn't be the lowest there, nor its charge the stable one. The cell has one defect for about 100 O, and a uniform background cancels any charge. Its O are matched to the perfect film's by the least movement, which also names any vacant site, and a distance from the defect is from the nearest of that site and its H. r²SCAN and LAK are meta-GGAs, and HSE06 is a screened hybrid. A hyperfine coupling, as ESR or ENDOR sees it, is between the cell's one unpaired electron and a nucleus, with the atoms at rest, scalar relativity and no spin–orbit coupling. It has an isotropic (Fermi contact) part and a dipolar one, and its principal values include both. The core's polarisation is included for O, and left out for the metals. The nuclear g-factors are 5.586 for ¹H, −0.758 for ¹⁷O, 1.231 for ¹¹⁵In, 1.344 for ⁶⁹Ga and 0.350 for ⁶⁷Zn, from PySCF's table. An atom's spin is that within its own sphere, so the atoms' spins add up to less than one, and H's small sphere holds only about 37% of a neutral H atom's. The spread is the share of the atoms over which the spin lies, by the participation ratio of their spins' sizes. The pattern's standard deviation is that in field of all the ESR lines together, resolved splittings included, from the couplings of all the cell's In, Ga and H, taken as those isotopes, over all directions, at a g of 2 and in a much greater field. It isn't one line's width, and where one nucleus gives most of it, ESR may see separate lines. In, Ga and Zn count as bonded to O within 2.65, 2.35 and 2.5 Å, and to H within 2.45, 2.2 and 2.25, and H to O within 1.3.", "film's_making": "The film is modelled by 8 cubic, periodic and stoichiometric cells of 168 atoms, with no surface and no hydrogen of their own. A learned potential cooled each from a melt, at 10 K/ps from 1,900 to 700 K, in a swollen box that it then released, which left it less dense, with wider voids. r²SCAN relaxed the cells to zero pressure, though a cube keeps a shear stress of about 1 GPa, and aged them: it put a vacancy (neutral, and +2) or a proton at each O, or a hydride beside each metal atom, relaxed, undid that and relaxed again, and kept any form that was over 0.04 eV lower with no O–O or metal–metal bond. A wider search can still find lower ones. A sputtered or ALD film isn't made so, and its structure may differ.", "known_errors": "Such a form is almost never the stable one, and many sites have none. Of about 2,100, 99% lay over the mean of the two neighbouring charges in HSE06, and a neutral H atom by 1.7 to 3.2 eV. In eight small radicals in r²SCAN, each element's largest principal values were on average within 3% of those of PySCF with all electrons. In another, whose spin lies in a p orbital of O, r²SCAN's isotropic part there was 50% too large, and HSE06's 4%. At a Zn with spin in its d shell, the core's term that is left out can exceed the isotropic coupling. In six defects' cells in r²SCAN, four k-points moved the largest isotropic coupling by at most 3%, though in three the gap closed, so a larger cell, which wasn't tried, might not hold the electron so. LAK's and HSE06's values are at r²SCAN's structure, and would differ at their own. No second code has repeated a film.", "lab_check": "Against the largest principal values at ten nuclei, of interstitial Zn in ZnSe, H in CaF₂, muonium in MgO and the radicals ZnH, GaO and InO, HSE06's median miss was 5%, with eight within 30%, which passes our bars of 15% and three quarters. r²SCAN's was 5%, and LAK's 6%. But the only Ga and In among them, in GaO and InO, were 46 and 68% too small in HSE06, 30 and 44% in r²SCAN, and 10 and 12% in LAK. We found no measured coupling of a vacancy, or in a film.", "series": "Hyperfine couplings: added H atoms in amorphous InGaZnO₄ of low density (5.24 g/cm³)", "cell": {"name": "cell 5, site 92", "atoms_with_no_defect": "In24 Ga24 Zn24 O96", "side_Å": 13.19, "film's_density_g/cm³": 5.24}, "charge": "0", "hydrogen_is": "H on metal", "electrons": "one fewer than O²⁻, OH⁻, H⁻ and H₂ need, as with a neutral H atom or a hole on O", "spin's_spread": {"r²SCAN": 0.018, "LAK": 0.019, "HSE06": 0.016}, "atom_with_the_most_spin_in_its_sphere": {"r²SCAN": "H 168", "LAK": "H 168", "HSE06": "H 168"}, "nuclei,_which_are_any_H_and_the_atoms_with_the_most_spin_or_contact_density": [{"nucleus": "¹H of atom 168", "neighbours_(and_how_many_O_each_metal_has)": "In at 2.29 Å (5 O); nearest O at 2.36 and 2.42 Å", "spin_in_s,_p_and_d": {"r²SCAN": "0.322 0.001 0.000", "LAK": "0.322 0.001 0.000", "HSE06": "0.333 0.001 0.000"}, "isotropic_coupling_MHz": {"r²SCAN": 1225, "LAK": 1220, "HSE06": 1258}, "principal_values_MHz": {"r²SCAN": [1221, 1225, 1229], "LAK": [1216, 1220, 1224], "HSE06": [1253, 1258, 1262]}}, {"nucleus": "¹⁷O of atom 113", "from_the_defect_Å": 2.42, "moved_from_there_Å": 0.1, "spin_in_s,_p_and_d": {"r²SCAN": "0.003 0.085 0.000", "LAK": "0.003 0.089 0.000", "HSE06": "0.004 0.079 0.000"}, "isotropic_coupling_MHz": {"r²SCAN": -24.9, "HSE06": -24.6}, "principal_values_MHz": {"r²SCAN": [-7.9, -8.1, -58.5], "LAK": [-12.7, -12.8, -62.3], "HSE06": [-8.8, -9.1, -56.0]}}, {"nucleus": "¹⁷O of atom 116", "neighbours_(and_how_many_O_each_metal_has)": "In at 2.10 Å (4 O), In at 2.12 Å (5 O), In at 2.16 Å (5 O)", "from_the_defect_Å": 2.36, "in_the_perfect_film": "In at 2.09 Å (4 O), In at 2.10 Å (5 O), In at 2.14 Å (5 O)", "moved_from_there_Å": 0.07, "spin_in_s,_p_and_d": {"r²SCAN": "0.003 0.061 0.000", "LAK": "0.004 0.072 0.000", "HSE06": "0.003 0.050 0.000"}, "isotropic_coupling_MHz": {"r²SCAN": -25.4, "LAK": -30.9, "HSE06": -23.2}, "principal_values_MHz": {"r²SCAN": [-13.3, -13.5, -49.5], "LAK": [-17.5, -17.8, -57.2], "HSE06": [-13.2, -13.4, -42.9]}}, {"nucleus": "¹¹⁵In of atom 2", "from_the_defect_Å": 3.1, "moved_from_there_Å": 0.03, "spin_in_s,_p_and_d": {"r²SCAN": "-0.002 -0.002 0.000", "LAK": "-0.002 -0.002 0.000", "HSE06": "-0.001 -0.001 0.000"}, "isotropic_coupling_MHz": {"r²SCAN": -44.6, "LAK": -51.6, "HSE06": -36.5}, "principal_values_MHz": {"r²SCAN": [-43.5, -44.9, -45.4], "LAK": [-50.1, -52.1, -52.6], "HSE06": [-35.6, -36.7, -37.2]}}, {"nucleus": "¹¹⁵In of atom 8", "neighbours": "O at 2.05, 2.05, 2.10 and 2.10 Å; nearest metal Zn at 3.24 Å", "from_the_defect_Å": 3.48, "in_the_perfect_film": "O at 2.05, 2.05, 2.09 and 2.10 Å; nearest metal Zn at 3.24 Å", "moved_from_there_Å": 0.01, "spin_in_s,_p_and_d": {"r²SCAN": "-0.001 -0.001 0.000", "LAK": "-0.001 -0.001 0.000", "HSE06": "-0.001 -0.001 0.000"}, "isotropic_coupling_MHz": {"r²SCAN": -24.0, "LAK": -29.7, "HSE06": -19.6}, "principal_values_MHz": {"r²SCAN": [-23.4, -23.9, -24.6], "LAK": [-28.8, -29.4, -30.8], "HSE06": [-19.2, -19.5, -20.0]}}, {"nucleus": "¹¹⁵In of atom 3", "neighbours": "O at 2.07, 2.10, 2.12, 2.25 and 2.29 Å; nearest metal Ga at 2.92 Å", "from_the_defect_Å": 3.22, "in_the_perfect_film": "O at 2.08, 2.10, 2.10, 2.26 and 2.30 Å; nearest metal Ga at 2.92 Å", "moved_from_there_Å": 0.01, "spin_in_s,_p_and_d": {"r²SCAN": "-0.001 -0.001 0.000", "LAK": "-0.001 -0.001 0.000", "HSE06": "-0.001 -0.001 0.000"}, "isotropic_coupling_MHz": {"r²SCAN": -20.5, "LAK": -25.0, "HSE06": -17.3}, "principal_values_MHz": {"r²SCAN": [-20.0, -20.3, -21.2], "LAK": [-24.2, -24.7, -26.2], "HSE06": [-17.0, -17.3, -17.8]}}, {"nucleus": "¹¹⁵In of atom 14", "neighbours": "O at 2.03, 2.09, 2.14, 2.19 and 2.34 Å; H at 2.29 Å; nearest metal Ga at 2.99 Å", "from_the_defect_Å": 2.29, "in_the_perfect_film": "O at 2.02, 2.09, 2.11, 2.15 and 2.35 Å; nearest metal Ga at 2.99 Å", "moved_from_there_Å": 0.08, "spin_in_s,_p_and_d": {"r²SCAN": "-0.009 0.000 0.011", "LAK": "-0.010 -0.001 0.011", "HSE06": "-0.008 0.001 0.011"}, "isotropic_coupling_MHz": {"r²SCAN": -272, "LAK": -257, "HSE06": -237}, "principal_values_MHz": {"r²SCAN": [-251, -283, -283], "LAK": [-236, -266, -267], "HSE06": [-212, -248, -249]}}], "ESR_pattern's_standard_deviation_mT": {"whole": {"r²SCAN": 36.0, "LAK": 34.9, "HSE06": 33.5}, "without_the_nucleus_that_adds_most": {"r²SCAN": 22.6, "LAK": 22.8, "HSE06": 23.0}}, "run_times": ["r²SCAN single point with spin, and hyperfine couplings, in VASP (169 atoms): 1,679 s on 16 vCPUs (AMD EPYC).", "LAK single point with spin, and hyperfine couplings, in VASP (169 atoms): 2,425 s on 16 vCPUs (AMD EPYC).", "HSE06 single point with spin, and hyperfine couplings, in VASP (169 atoms): 4,107 s on 32 vCPUs (Intel Xeon)."]}